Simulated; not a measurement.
{"formula": "Zr5AuSb3", "space_group": "P6_3/mcm", "property": "Bader charges", "method": {"name": "r²SCAN, with Bader's analysis of the density", "program": "our DFT code", "known_error": "In our tests on over 100 crystals, our DFT code's and VASP's mean charges of an element differed by 0.01 e in the median, and by about 0.3 e at most, in perchlorates, where our DFT code's match a calculation with all the electrons."}, "notes": ["Sites are numbered by element in the order of the structure's list, and are given only where an element's atoms differ by 0.05 e or more.", "A Bader charge is not an oxidation state: in a salt it's usually smaller, and in an alloy it also counts how the atoms share the space.", "Our own script averages the atoms' charges, and gives any maximum of the density on a bond between two like atoms of a non-metal or metalloid to those atoms.", "Electrons between the atoms, as in an electride, count as an atom's unless the density has a maximum there.", "The values leave out spin–orbit coupling."], "values": {"mean_charges_e": {"Zr": 1.21, "Au": -1.39, "Sb": -1.55}, "charges_of_unlike_sites_e": {"Zr1": 0.93, "Zr2": 1.39}, "mean_basin_volumes_Å3": {"Zr": 16.3, "Au": 23.6, "Sb": 29.6}}, "structure": {"cell": {"a": 8.721, "c": 5.887}, "sites": [["Zr", "4d", "1/3", "2/3", 0], ["Zr", "6g", 0.2758, 0, 0.25], ["Au", "2b", 0, 0, 0], ["Sb", "6g", 0.6168, 0, 0.25]], "relaxed_in": "r²SCAN", "starting_structure": "a calculated one from the Open Quantum Materials Database"}, "ground_state": {"method": "r²SCAN", "program": "our DFT code", "energy_above_hull_meV_per_atom": 0, "magnetic_order": "none"}, "run_times": {"this_property": ["Our DFT code, r²SCAN single point with Bader charges (18 atoms, 324 k-points): 21 s on 16 vCPUs (AMD EPYC)."]}}